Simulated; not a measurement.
{"formula": "C6H14Ge3N2O6", "space_group": "P2_12_12", "property": "effective masses", "method": {"name": "r²SCAN+rVV10 without spin–orbit coupling or phonons, as the bare bands' conductivity masses, averaged over each edge's carriers at 300 K", "program": "The DFT code and BoltzTraP2 26.3.1", "known_error": "We have no test on bands as narrow as its holes', whose masses depend strongly on the functional, and whose real carriers often hop as small polarons, while in our tests the electrons' masses of 12 semiconductors were 8% off HSE06's."}, "notes": ["The layers lie in the ab plane.", "A carrier's mass is the harmonic mean over directions.", "The distance to the next band is the least at one k-point, among the states within 0.1 eV of the edge.", "Values are capped at 50 mₑ. A heavier mass is only rough, and the interpolation's noise can make it far too light.", "Coordinates of k are in the reciprocal axes of the conventional cell.", "The remaining notes are on the crystal's structure and ground state.", "The gap in r²SCAN+rVV10 is typically 20 to 30% too narrow, by our tests."], "structure": {"cell": {"a": 5.304, "b": 7.359, "c": 14.632}, "sites": [["N", "4c", 0.1872, 0.1342, 0.2166], ["H", "4c", 0.0592, 0.2689, 0.3855], ["H", "4c", 0.126, 0.2657, 0.2167], ["H", "4c", 0.1231, 0.7012, 0.6136], ["H", "4c", 0.1265, 0.6354, 0.8021], ["H", "4c", 0.165, 0.121, 0.5349], ["H", "4c", 0.2305, 0.4268, 0.5229], ["H", "4c", 0.2618, 0.9175, 0.3017], ["Ge", "2a", 0, 0, 0.1112], ["Ge", "4c", 0.2358, 0.1208, 0.9168], ["C", "4c", 0.1335, 0.0387, 0.4737], ["C", "4c", 0.1366, 0.0361, 0.3019], ["C", "4c", 0.1835, 0.1495, 0.3874], ["O", "2a", 0, 0, 0.8579], ["O", "2b", 0, 0.5, 0.1227], ["O", "4c", 0.1764, 0.1442, 0.0326], ["O", "4c", 0.2417, 0.3339, 0.866]], "relaxed_in": "r²SCAN+rVV10", "starting_structure": "a measured one from the Crystallography Open Database"}, "values": {"electron_mass_mₑ": 0.96, "electron_masses_by_direction_mₑ": {"along a": 0.57, "along b": 0.76, "along c": 28}, "electron_mass_within_layers_mₑ": 0.65, "electron_density_of_states_mass_mₑ": 1.3, "effective_density_of_conduction_states_at_300_K_per_cm3": 3.8e+19, "conduction_bottom_at": "Γ", "distance_to_the_next_conduction_band_eV": 0.21, "hole_mass_mₑ": 9.6, "hole_masses_by_direction_mₑ": {"along a": 6.0, "along b": 6.9, "along c": "over 50"}, "hole_mass_within_layers_mₑ": 6.5, "hole_density_of_states_mass_mₑ": 9.2, "effective_density_of_valence_states_at_300_K_per_cm3": 7e+20, "valence_top_at": "near k = (0, 0.15, 0.5)", "distance_to_the_next_valence_band_eV": 0.0}, "ground_state": {"method": "r²SCAN+rVV10", "program": "dft", "energy_above_hull_meV_per_atom": 62, "magnetic_order": "none"}, "notes_on_the_results": {"notes": ["The valence band comes within 0.02 eV of its top at Γ too.", "Holes, whose edge lies at a point near k = (0, 0.15, 0.5): 6.04 mₑ along a, 6.91 along b and 660 along c, with a harmonic mean of 9.62. Within the layers the mass runs from 6.04 mₑ along a to 6.91 along b, with a harmonic mean of 6.45. Their band comes within 0.02 eV of that edge at Γ, where the gap counts as direct. Their density-of-states mass, with all bands and valleys, is 9.23 mₑ. At the edge's own wavevector, the next band lies 0.10 eV lower. Among the states within 0.1 eV of the edge, that vertical distance falls to zero."]}, "run_times": {"this_property": ["r²SCAN+rVV10 single point with band energies, 6 runs (62 atoms, 24 k-points): from 12 s (bands at 1 k-point) to 4.5 min (bands at 320 k-points) on 16 vCPUs (AMD EPYC), summing to 10 min.", "BoltzTraP2, band interpolation and Boltzmann transport (62 atoms, 9 bands, 326 irreducible k-points): 4 s on 4 vCPUs (AMD EPYC).", "Together these used 2.7 vCPU-hours."]}}